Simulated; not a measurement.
{"formula": "V12Zn3Ge", "space_group": "Pmmm", "property": "orbital make-up of the electronic states", "method": {"name": "r²SCAN, with Löwdin's projections of the states", "program": "our DFT code", "known_error": "In our tests on 61 crystals, our DFT code and VASP agreed within 0.05 eV on a centre and 1 point on a share nine times in ten, but another choice of orbitals often changes a share by 10 to 60% of itself, and typically moves a centre by 0.1 eV, or by 0.3 for an early metal's d and 0.7 for a metal's p."}, "notes": ["Our DFT code projects the states on free atoms' orbitals, made orthogonal by Löwdin's method, and our own script averages over energy, so counts and shares are approximate.", "A shell's centre is the mean energy of the middle 80% of its filled states, over all its element's atoms, and its marks are the means around their 10% and 90% points. Its count includes its share of the bonds, so a formally empty shell has one too.", "In our tests against measurement (in arXiv:1505.05245 and arXiv:2007.11150), r²SCAN put the d states of Zn and Cd 1.6 to 3.2 eV too high.", "Energies are from the Fermi level, and states are counted down to −17 eV. A shell may have gaps between its marks, so its centre is a mean and needn't be a level. Weight in a distant band can pull a mark far out, and the centre too.", "Densities of states are of both spins, and are converged to about 5%, except beside narrow peaks and in dips. Those at the Fermi level are averaged over about 0.1 eV, so beside a steep edge they take in its tail.", "The rest of the states lies in shells that aren't named, such as most elements' outer s, or in no orbital, as between the atoms. Most metals' empty p shells aren't projected on, so their neighbours' counts and shares take in part of that weight.", "The remaining notes are on the crystal's structure and ground state.", "r²SCAN can give a metal moments that are too large, or that the real one lacks, and can choose the wrong order."], "caution": "The crystal's structure or ground state is in some doubt; see the notes after the results.", "structure": {"cell": {"a": 4.79, "b": 4.789, "c": 9.586}, "sites": [["V", "2m", 0, 0.2522, 0], ["V", "2n", 0, 0.2506, 0.5], ["V", "2s", 0.5, 0, 0.1243], ["V", "2s", 0.5, 0, 0.3732], ["V", "4x", 0.2501, 0.5, 0.2504], ["Zn", "1f", 0.5, 0.5, 0], ["Zn", "2q", 0, 0, 0.2506], ["Ge", "1h", 0.5, 0.5, 0.5]], "relaxed_in": "r²SCAN", "starting_structure": "a calculated one from the Alexandria database"}, "values": {"filled_shells": {"V 3d": {"electrons_per_atom": 4.0, "centre_eV": -1.5, "lower_mark_eV": -3.4, "upper_mark_eV": -0.3}, "Zn 3d": {"electrons_per_atom": 9.9, "centre_eV": -7.27, "lower_mark_eV": -7.4, "upper_mark_eV": -7.2}, "Ge 4s": {"electrons_per_atom": 1.4, "centre_eV": -9.71, "lower_mark_eV": -10.2, "upper_mark_eV": -6.2}, "Ge 4p": {"electrons_per_atom": 3.3, "centre_eV": -3.72, "lower_mark_eV": -5.2, "upper_mark_eV": -1.5}}, "states_at_the_fermi_level_per_eV_per_atom": 0.91, "mean_states_per_eV_per_atom_in_ranges_from_the_fermi_level": {"−1.5 to 0 eV": 1.21, "−0.3 to 0 eV": 1.03, "0 to 0.3 eV": 0.84, "0 to 1.5 eV": 0.78}, "shares_at_the_fermi_level_percent": {"V 3d": 86, "Ge 4p": 1, "Zn 3d": 1, "the rest": 12}, "states_at_the_fermi_level_per_eV_per_atom_of_its_element": {"V 3d": 1.04, "Zn 3d": 0.033, "Ge 4s": 0.021, "Ge 4p": 0.16}}, "ground_state": {"method": "r²SCAN", "program": "our DFT code", "energy_above_hull_meV_per_atom": 36, "magnetic_order": "antiferromagnetic"}, "notes_on_the_results": {"notes": ["Within 1.5 eV of the Fermi level the density of states, per eV and atom and averaged over about 0.1 eV, is highest (1.74) at −1.35 eV. It stays above half of that from −2.18 to −0.83 eV, which reaches beyond those 1.5 eV. Within 1.5 eV of the Fermi level it is lowest (0.65) at +1.15 eV.", "The remaining notes are on the crystal's structure and ground state.", "In its magnetic order, a distortion strains the crystal by up to 0.7% and shifts atoms by up to 0.07 Å, which is averaged out in the structure that is given."]}, "run_times": {"this_property": ["Our DFT code, r²SCAN single point with density of states (16 atoms, 256 k-points, 1,372-point k-mesh for the density of states, spin-polarised): 10 min on 16 vCPUs (AMD EPYC)."]}}